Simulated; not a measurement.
{"series": "Reduction of Sn(IV) with 2 × L, at a net charge of 0, to Sn(II), with a proton for each electron", "what_changes": "the ligand L", "about": "These values are gathered from the members' own records, and the series may have further members that aren't given here. A pair of members is compared in the methods that have both. The methods disagree on it if two put it in opposite orders, each by more than any stated margin, and it's otherwise too close to tell if one is within that margin. Signs are counted likewise. A percentage is null where the mean size is within the margin. Agreement between methods doesn't show that they're right.", "quantities": [{"quantity": "standard potential against the hydrogen electrode, in V, with 12 outer waters", "methods_and_checks": ["Single points in def2-TZVPD and SMD water, with any CCSD(T) in a local approximation (DLPNO) and near its basis limit, on B3LYP-D4's structures and vibrations of the lowest forms that a learned potential proposed, at 25 °C. Any CCSD(T) has ωB97M-V's outer waters. All methods share their arrangements, which scatter by about 6 kJ/mol a solute, so small differences between members may be chance. Against 76 potentials that were measured, or follow from measured constants, ωB97M-V's values with 12 outer waters were 0.20 V off on average (34% of their mean size), with a mean error of +0.12. The other methods' average misses were: PBE0-D3(BJ) 0.19, r²SCAN-D4 0.31, CCSD(T) 0.08 (on 12). Between like-charged cases that differ only in the ion or the ligand, the 104 changes were off by 35% of their measured mean size, and 96% of the 83 of 0.2 V or more had the right sign. Within one oxidation state, the 46 changes were off by 14% of their measured mean size, and 100% of the 35 of 0.2 V or more had the right sign. The check of ωB97M-V, whose marks were 0.3 V, 50% and 85%, was passed."], "members": [{"member": "chloride", "note": "[SnCl₂(OH)₂(H₂O)₂] + 2 H⁺ + 2 e⁻ ⇌ [SnCl₂(H₂O)] + 3 H₂O.", "ωB97M-V": 0.19, "PBE0-D3(BJ)": 0.37, "r²SCAN-D4": 0.15, "CCSD(T)": 0.18}, {"member": "fluoride", "note": "[SnF₂(OH)₂(H₂O)₂] + 2 H⁺ + 2 e⁻ ⇌ [SnF₂(H₂O)] + 3 H₂O.", "ωB97M-V": 0.14, "PBE0-D3(BJ)": 0.28, "r²SCAN-D4": 0.09, "CCSD(T)": 0.1}], "agreement": {"margin": 0.05, "all methods": {"on_each_member's_sign": {"agree": 2, "disagree": 0}, "on_each_pair's_order": {"agree": 0, "disagree": 0, "too_close_to_tell": 1}}, "PBE0-D3(BJ) against ωB97M-V": {"on_each_member's_sign": {"agree": 2, "disagree": 0}, "on_each_pair's_order": {"agree": 0, "disagree": 0, "too_close_to_tell": 1}, "mean_difference": 0.16, "mean_absolute_difference_as_percent_of_the_mean_size": 97.0, "mean_absolute_difference_in_changes_between_members_as_percent_of_their_mean_size": null}, "r²SCAN-D4 against ωB97M-V": {"on_each_member's_sign": {"agree": 2, "disagree": 0}, "on_each_pair's_order": {"agree": 0, "disagree": 0, "too_close_to_tell": 1}, "mean_difference": -0.045, "mean_absolute_difference_as_percent_of_the_mean_size": 27.3, "mean_absolute_difference_in_changes_between_members_as_percent_of_their_mean_size": null}, "CCSD(T) against ωB97M-V": {"on_each_member's_sign": {"agree": 2, "disagree": 0}, "on_each_pair's_order": {"agree": 0, "disagree": 0, "too_close_to_tell": 1}, "mean_difference": -0.025, "mean_absolute_difference_as_percent_of_the_mean_size": 15.2, "mean_absolute_difference_in_changes_between_members_as_percent_of_their_mean_size": null}}}, {"quantity": "standard potential against the hydrogen electrode, in V, with no outer waters", "methods_and_checks": ["Single points in def2-TZVPD and SMD water, with any CCSD(T) in a local approximation (DLPNO) and near its basis limit, on B3LYP-D4's structures and vibrations of the lowest forms that a learned potential proposed, at 25 °C. Each species' form was chosen by ωB97M-V, allowing for outer waters, and so needn't be its lowest without them, or in another method. Against 76 potentials that were measured, or follow from measured constants, ωB97M-V's values with no outer waters were 0.47 V off on average (83% of their mean size), with a mean error of +0.43. The other methods' average misses were: PBE0-D3(BJ) 0.36, r²SCAN-D4 0.27, LC-ωPBE-D3(BJ) 0.44, CCSD(T) 0.29 (on 12). Between like-charged cases that differ only in the ion or the ligand, the 104 changes were off by 29% of their measured mean size, and 99% of the 83 of 0.2 V or more had the right sign. Within one oxidation state, the 46 changes were off by 18% of their measured mean size, and 100% of the 35 of 0.2 V or more had the right sign. The check of ωB97M-V, whose marks were 0.3 V, 50% and 85%, was missed."], "members": [{"member": "chloride", "note": "[SnCl₂(OH)₂(H₂O)₂] + 2 H⁺ + 2 e⁻ ⇌ [SnCl₂(H₂O)] + 3 H₂O.", "ωB97M-V": 0.45, "PBE0-D3(BJ)": 0.54, "r²SCAN-D4": 0.36, "LC-ωPBE-D3(BJ)": 0.37, "CCSD(T)": 0.44}, {"member": "fluoride", "note": "[SnF₂(OH)₂(H₂O)₂] + 2 H⁺ + 2 e⁻ ⇌ [SnF₂(H₂O)] + 3 H₂O.", "ωB97M-V": 0.39, "PBE0-D3(BJ)": 0.46, "r²SCAN-D4": 0.28, "LC-ωPBE-D3(BJ)": 0.32, "CCSD(T)": 0.35}], "agreement": {"margin": 0.05, "all methods": {"on_each_member's_sign": {"agree": 2, "disagree": 0}, "on_each_pair's_order": {"agree": 0, "disagree": 0, "too_close_to_tell": 1}}, "PBE0-D3(BJ) against ωB97M-V": {"on_each_member's_sign": {"agree": 2, "disagree": 0}, "on_each_pair's_order": {"agree": 1, "disagree": 0}, "mean_difference": 0.08, "mean_absolute_difference_as_percent_of_the_mean_size": 19.0, "mean_absolute_difference_in_changes_between_members_as_percent_of_their_mean_size": 33.3}, "r²SCAN-D4 against ωB97M-V": {"on_each_member's_sign": {"agree": 2, "disagree": 0}, "on_each_pair's_order": {"agree": 1, "disagree": 0}, "mean_difference": -0.1, "mean_absolute_difference_as_percent_of_the_mean_size": 23.8, "mean_absolute_difference_in_changes_between_members_as_percent_of_their_mean_size": 33.3}, "LC-ωPBE-D3(BJ) against ωB97M-V": {"on_each_member's_sign": {"agree": 2, "disagree": 0}, "on_each_pair's_order": {"agree": 0, "disagree": 0, "too_close_to_tell": 1}, "mean_difference": -0.075, "mean_absolute_difference_as_percent_of_the_mean_size": 17.9, "mean_absolute_difference_in_changes_between_members_as_percent_of_their_mean_size": 16.7}, "CCSD(T) against ωB97M-V": {"on_each_member's_sign": {"agree": 2, "disagree": 0}, "on_each_pair's_order": {"agree": 1, "disagree": 0}, "mean_difference": -0.025, "mean_absolute_difference_as_percent_of_the_mean_size": 6.0, "mean_absolute_difference_in_changes_between_members_as_percent_of_their_mean_size": 50.0}}}]}